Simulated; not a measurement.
{"formula": "KNb5O13", "space_group": "Pbcm", "property": "electric field gradients and quadrupole couplings", "method": {"name": "r²SCAN", "program": "dft", "known_error": "In our tests on 74 crystals, 83 quadrupole couplings of various elements lay typically 10% from the measured ones, and within 25% four times in five, though small ones can be far off."}, "notes": ["The gradients are for atoms at rest. Vzz is the tensor's principal value of largest size. A coupling is the size of eQVzz/h, for the isotope's tabulated quadrupole moment Q (Stone, IAEA, INDC(NDS)-0833, 2021). A site's number counts its element's sites in the structure's order.", "The remaining notes are on the crystal's structure and ground state.", "The gap in r²SCAN is typically 20 to 30% too narrow, by our tests."], "caution": "Some of these results are doubtful; see the notes after them.", "values": {"sites": {"K": {"Vzz_1e21_V_per_m2": -2.9, "asymmetry": 0.67, "isotope": "39K", "quadrupole_coupling_size_MHz": 4.22, "highest_NQR_line_MHz": 2.26}, "Nb1": {"Vzz_1e21_V_per_m2": -15.8, "asymmetry": 0.7, "Vzz_axis": "along c", "isotope": "93Nb", "quadrupole_coupling_size_MHz": 122, "highest_NQR_line_MHz": 19.6}, "Nb2": {"Vzz_1e21_V_per_m2": -6.91, "asymmetry": 0.91, "Vzz_axis": "towards a neighbouring O", "isotope": "93Nb", "quadrupole_coupling_size_MHz": 53.5, "highest_NQR_line_MHz": 8.28}, "Nb3": {"Vzz_1e21_V_per_m2": -8.98, "asymmetry": 0.17, "Vzz_axis": "towards a neighbouring O", "isotope": "93Nb", "quadrupole_coupling_size_MHz": 69.5, "highest_NQR_line_MHz": 11.6}, "O1": {"Vzz_1e21_V_per_m2": 0.65, "asymmetry": 0.74, "isotope": "17O", "quadrupole_coupling_size_MHz": 0.404, "highest_NQR_line_MHz": 0.112}, "O2": {"Vzz_1e21_V_per_m2": 0.97, "asymmetry": 0.38, "isotope": "17O", "quadrupole_coupling_size_MHz": 0.598, "highest_NQR_line_MHz": 0.175}, "O3": {"Vzz_1e21_V_per_m2": -2.2, "asymmetry": 0.68, "isotope": "17O", "quadrupole_coupling_size_MHz": 1.36, "highest_NQR_line_MHz": 0.38}, "O4": {"Vzz_1e21_V_per_m2": -3.41, "asymmetry": 0.41, "isotope": "17O", "quadrupole_coupling_size_MHz": 2.11, "highest_NQR_line_MHz": 0.614}, "O5": {"Vzz_1e21_V_per_m2": 2.56, "asymmetry": 0.75, "isotope": "17O", "quadrupole_coupling_size_MHz": 1.58, "highest_NQR_line_MHz": 0.437}, "O6": {"Vzz_1e21_V_per_m2": -2.34, "asymmetry": 0.79, "isotope": "17O", "quadrupole_coupling_size_MHz": 1.45, "highest_NQR_line_MHz": 0.397}, "O7": {"Vzz_1e21_V_per_m2": -1.32, "asymmetry": 0.86, "isotope": "17O", "quadrupole_coupling_size_MHz": 0.816, "highest_NQR_line_MHz": 0.221}}}, "structure": {"cell": {"a": 5.693, "b": 10.778, "c": 16.814}, "sites": [["K", "4d", 0.2106, 0.1744, 0.25], ["Nb", "4c", 0.324, 0.25, 0], ["Nb", "8e", 0.1671, 0.5653, 0.0766], ["Nb", "8e", 0.3411, 0.6325, 0.6369], ["O", "4d", 0.368, 0.8455, 0.25], ["O", "8e", 0.091, 0.5168, 0.6363], ["O", "8e", 0.1284, 0.7181, 0.1268], ["O", "8e", 0.1286, 0.107, 0.504], ["O", "8e", 0.3571, 0.6232, 0.5125], ["O", "8e", 0.406, 0.2474, 0.11], ["O", "8e", 0.4076, 0.0047, 0.6364]], "relaxed_in": "r²SCAN", "starting_structure": "a measured one from the Crystallography Open Database"}, "ground_state": {"method": "r²SCAN", "program": "dft", "energy_above_hull_meV_per_atom": 0, "magnetic_order": "none"}, "notes_on_the_results": {"notes": ["By Löwdin's projections, Nb1's d orbitals hold 3.02 electrons, and dxy + dx²−y² − (dxz + dyz)/2 − dz² is −0.08, with z along the axis of Vzz; Nb2's d orbitals hold 2.99 electrons, and dxy + dx²−y² − (dxz + dyz)/2 − dz² is −0.01, with z along the axis of Vzz; Nb3's d orbitals hold 2.97 electrons, and dxy + dx²−y² − (dxz + dyz)/2 − dz² is −0.07, with z along the axis of Vzz. These counts move charge from anions to cations, so they compare only between sites with like neighbours, and to about 0.03 electron. A positive imbalance makes Vzz more positive, but uneven p orbitals, which aren't counted, often outweigh it.", "Where the asymmetry is near 1, Vzz's sign and axis say little."]}, "run_times": {"this_property": ["r²SCAN single point with electric field gradients (76 atoms, 48 k-points): 63 s on 16 vCPUs (Intel Xeon).", "r²SCAN single point (76 atoms, 48 k-points): 95 s on 16 vCPUs (Intel Xeon).", "Together these used 42 vCPU-minutes."]}}